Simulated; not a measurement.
{"formula": "Ca2PbZrO6", "space_group": "R3", "property": "refractive index and optical absorption", "method": {"name": "r²SCAN by independent particles, moved to HSE06's gap, without excitons, local fields, phonons or spin–orbit coupling", "program": "dft", "known_error": "In our tests on 54 crystals with direct gaps over 1.2 eV, it missed the refractive index measured below the gap by 3% on average, while Abbe numbers were about a quarter too high, and absorption near the edge was often only half the measured."}, "notes": ["If p, d or f levels of Pb form a band edge, spin–orbit coupling mixes them, which can brighten a weak or forbidden transition, though not one that parity forbids.", "The onsets share the error of HSE06's gap. In our tests on 150 semiconductors to which it gave 1 to 4 eV, HSE06 missed the measured gap by 0.3 eV on average, and was up to about 1 eV too narrow in ionic ones.", "Coordinates of k are in the reciprocal axes of the conventional cell.", "The remaining notes are on the crystal's structure and ground state.", "The gap in r²SCAN is typically 20 to 30% too narrow, by our tests."], "values": {"refractive_index_at_long_wavelengths": 2.04, "electronic_permittivity": 4.17, "refractive_index_at_589_nm": 2.1, "refractive_index_at_589_nm_by_polarisation": {"across c": 2.12, "along c": 2.07}, "birefringence_at_long_wavelengths": 0.043, "birefringence_at_589_nm": 0.047, "abbe_number": 23, "onset_of_direct_absorption_at_1_per_μm_eV": 4.21, "onset_above_band_gap_eV": 0.21, "onset_of_direct_absorption_at_10_per_μm_eV": 4.43, "direct_absorption_at_589_nm_per_μm": 0, "efficiency_of_an_ideal_solar_cell_0.5_μm_thick_by_direct_absorption_percent": 0.0}, "structure": {"cell": {"a": 5.704, "c": 14.548}, "sites": [["Ca", "3a", 0, 0, 0], ["Ca", "3a", 0, 0, 0.4997], ["Pb", "3a", 0, 0, 0.2222], ["Zr", "3a", 0, 0, 0.7223], ["O", "9b", 0.067, 0.7226, 0.7892], ["O", "9b", 0.0712, 0.3599, 0.2916]], "relaxed_in": "r²SCAN", "starting_structure": "a calculated one from the Alexandria database"}, "ground_state": {"method": "r²SCAN", "program": "dft", "energy_above_hull_meV_per_atom": 25, "magnetic_order": "none"}, "notes_on_the_results": {"notes": ["Every transition is moved up by 1.03 eV, which makes the least direct gap 4.15 eV, as in HSE06. The band gap in HSE06 is 4.00 eV, and without phonons nothing is absorbed between the two.", "The transition across r²SCAN's least direct gap, at the zone-boundary point k = (0, 0.5, 1), is weak: its Kane energy 2|p|²/m is 0.08 eV, as a mean over polarisations (0.07 across c and 0.09 along c). The first transition at that point whose mean Kane energy is 1 eV or more lies 2.31 eV higher.", "The polarisations' onsets lie close together: their spread, from where one reaches 1 per μm to where all do, is 0.05 eV.", "Up to 11 eV, the mean ε₂, smoothed by 0.1 eV, has peaks of 5.9 at 4.8 eV and 6.6 at 7.6 eV."]}, "run_times": {"this_property": ["HSE06 single point with band energies (10 atoms, 4×4×4 k-mesh, bands at 1 k-point): 19 s on 16 vCPUs (Intel Xeon).", "r²SCAN single point with independent-particle optics (10 atoms, 5×5×5 k-mesh, 87 bands, k·p interpolation between the k-points): 53 s on 4 vCPUs (Intel Xeon).", "r²SCAN single point with independent-particle optics (10 atoms, 5×5×5 k-mesh, 1 k-point for the optics, 32 empty bands): 23 s on 4 vCPUs (Intel Xeon).", "Together these used 10 vCPU-minutes."]}}